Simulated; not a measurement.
{"film": "amorphous In–Ga–Zn oxide (In:Ga:Zn = 1:2:1)", "defect": "one added H", "method": "Plane-wave PAW DFT in VASP 6.6.1, with the potentials In_d, Ga_d_GW, Zn, O and H, at 450 eV, in a periodic amorphous cell of about 72 metal atoms, made self-consistent at the one k-point (¼, ¼, ¼). Each run begins with a rough one in PBEsol, which in a charged cell gives a BRMIX warning, as it starts from neutral atoms. Every run is a single point at a structure that r²SCAN relaxed in our DFT code, in a cell that a learned potential had quenched. A defect's structure is a minimum from a search about one site. It needn't be the lowest there, nor its charge the stable one. The cell has one defect for about 100 O, and a uniform background cancels any charge. Its O are matched to the perfect film's by the least movement, which also names any vacant site, and a distance from the defect is from the nearest of that site and its H. r²SCAN and LAK are meta-GGAs, and HSE06 is a screened hybrid. A quadrupole coupling, as NMR sees it, is C_Q = eQV_zz/h, where V_zz is the largest principal value in size of the electric field gradient at the nucleus, with the atoms at rest and no spin. η is that tensor's asymmetry, from 0 to 1, and near 1 the sign of C_Q means little. Q is 2.85783 for ²H, −25.58 for ¹⁷O, 772 for ¹¹⁵In, 107 for ⁷¹Ga and 122 for ⁶⁷Zn, in mb (Pyykkö, Mol. Phys. 116, 1328, 2018), the last good to 8%. The cores are frozen, so their polarisation is left out. The atoms described are any H, any hydroxyl's O, the nearest metal to any H on metal and, where electrons are trapped, the nearby metal or pair of metals whose spheres gain most s electrons in r²SCAN. Beside an H, those must also match the metals that hold the electrons in our DFT code. If that leaves no O or no metal, the most changed one is added, which is that within 4 Å whose 1s level the defect moves most, up or down. In, Ga and Zn count as bonded to O within 2.65, 2.35 and 2.5 Å, and to H within 2.45, 2.2 and 2.25, and H to O within 1.3.", "film's_making": "The film is modelled by 8 cubic, periodic and stoichiometric cells of 171 atoms, with no surface and no hydrogen of their own. A learned potential cooled each from a melt, at 10 K/ps from 1,900 to 700 K, at no pressure. r²SCAN relaxed the cells to zero pressure, though a cube keeps a shear stress of about 1 GPa, and aged them: it put a vacancy (neutral, and +2) or a proton at each O, or a hydride beside each metal atom, relaxed, undid that and relaxed again, and kept any form that was over 0.04 eV lower with no O–O or metal–metal bond. A wider search can still find lower ones. A sputtered or ALD film isn't made so, and its structure may differ.", "known_errors": "Against PySCF's r²SCAN with all electrons in 11 small molecules, the gradients at In, Ga and Zn were on average 10 to 12% too small with the usual potentials, and 2 to 4% with semicore ones, which free the next s and p shells. With either they were about 4% too small at O, and 3% too large at H. In four cells of amorphous InGaZnO₄, semicore potentials raised In's by 10%, Ga's by 9% and Zn's by 4%. No value here is corrected for that. In five defects' cells with the usual potentials, a cutoff of 600 eV or four k-points moved an element's in r²SCAN by under 1% on average. No larger cell was tried, and no second code has repeated a film.", "lab_check": "Against seven measured couplings of Zn, Ga and O in crystalline oxides and hydroxides, r²SCAN's median miss was 20%, which misses our bar of 15%, LAK's 20% and HSE06's 18%. r²SCAN's were 20 to 26% too small at three Ga, 43% at the one Zn, and up to 17% too large at three O. With semicore potentials, which we tried afterwards, its median miss was 18%. We found none at In or H, or in a film.", "series": "Quadrupole couplings: added H atoms in amorphous In–Ga–Zn oxide (In:Ga:Zn = 1:2:1)", "cell": {"name": "cell 6, site 161", "atoms_with_no_defect": "In18 Ga36 Zn18 O99", "side_Å": 13.02, "film's_density_g/cm³": 5.66}, "charge": "−1", "hydrogen_is": "H on metal", "atoms_within_4_Å_of_the_defect_or_described_below,_by_their_numbers_in_this_cell,_xyz_in_Å": "H 171: 0.00 0.00 0.00; Ga 23: -0.86 -0.29 1.33; O 85: -0.62 1.44 2.04; O 87: -0.10 -2.35 -1.17; O 144: 0.41 -1.68 2.00; O 131: -2.62 -0.23 0.48; Zn 59: 1.12 2.02 1.41; Ga 49: -0.45 -1.08 -2.44; Zn 57: 1.00 -2.75 0.49; O 162: 0.67 0.29 -2.94; O 142: 2.32 0.58 1.98; O 99: -2.02 -0.12 -2.37; O 161: 1.52 2.82 -0.33; Zn 62: -2.15 1.75 -1.74; Ga 36: 1.74 -0.89 2.90; O 74: -1.90 2.98 -0.12; O 89: -2.02 -1.04 2.77; Ga 32: -0.03 3.61 -0.97; O 149: 2.85 -2.60 -0.03; O 102: -0.83 2.88 -2.56", "about_this_form": ["This form came from a search for H on metal, which usually isn't the lowest at this charge: in r²SCAN a hydroxyl beside a metal–metal bond is often lower."], "nuclei": [{"nucleus": "²H of atom 171", "is": "an H on metal", "neighbours_(and_how_many_O_each_metal_has)": "Ga at 1.61 Å (4 O); nearest O at 2.58 and 2.63 Å", "C_Q_MHz": {"r²SCAN": 0.062, "LAK": 0.064, "HSE06": 0.063}, "η": {"r²SCAN": 0.05, "LAK": 0.05, "HSE06": 0.05}}, {"nucleus": "¹⁷O of atom 144", "is": "the most changed O within 4 Å", "neighbours_(and_how_many_O_each_metal_has)": "Ga at 1.79 Å (4 O), Zn at 1.94 Å (4 O), Ga at 2.00 Å (4 O)", "from_the_defect_Å": 2.64, "in_the_perfect_film": "Ga at 1.82 Å (4 O), Ga at 1.84 Å (4 O), Zn at 1.98 Å (4 O)", "moved_from_there_Å": 0.15, "in_the_perfect_film_in_r²SCAN": {"C_Q_MHz": 5.94, "η": 0.34}, "C_Q_MHz": {"r²SCAN": 5.31, "LAK": 5.0, "HSE06": 5.41}, "η": {"r²SCAN": 0.71, "LAK": 0.73, "HSE06": 0.71}}, {"nucleus": "⁷¹Ga of atom 23", "is": "the nearest metal to an H on metal", "neighbours": "O at 1.89, 1.95, 1.99 and 2.00 Å; H at 1.61 Å; nearest metal Zn at 3.04 Å", "from_the_defect_Å": 1.61, "in_the_perfect_film": "O at 1.83, 1.84, 1.84 and 1.84 Å; nearest metal Ga at 3.06 Å", "moved_from_there_Å": 0.43, "in_the_perfect_film_in_r²SCAN": {"C_Q_MHz": 16.3, "η": 0.61}, "C_Q_MHz": {"r²SCAN": -21.9, "LAK": -21.9, "HSE06": -22.6}, "η": {"r²SCAN": 0.33, "LAK": 0.32, "HSE06": 0.31}}], "other_atoms_within_4_Å": {"columns": "the atom (and its neighbours), its distance from the defect in Å, C_Q in MHz in the perfect film in r²SCAN, the same here in r²SCAN, LAK and HSE06, and η here in r²SCAN", "rows": ["O 85 (Ga2Zn) 2.58 5.08 4.65 4.36 4.79 0.50", "O 87 (Ga2Zn) 2.63 5.29 5.59 5.23 5.78 0.65", "O 131 (In3Ga) 2.67 3.05 2.87 2.75 2.96 0.34", "Zn 59 (4 O) 2.70 13.2 -11.1 -11.2 -11.5 0.83", "Ga 49 (4 O) 2.70 14.1 17.0 17.2 17.7 0.83", "Zn 57 (4 O) 2.96 -15.7 18.5 18.9 19.0 0.47", "O 162 (InGa2) 3.03 5.34 5.68 5.36 5.87 0.60", "O 142 (Ga2Zn) 3.10 4.85 5.03 4.61 5.27 0.22", "O 99 (InGaZn) 3.12 4.84 4.93 4.52 5.09 0.49", "O 161 (InGaZn) 3.22 5.32 5.21 4.85 5.43 0.92", "Zn 62 (4 O) 3.28 41.3 41.1 41.9 41.3 0.25", "Ga 36 (4 O) 3.50 15.7 -21.4 -21.3 -22.5 0.83", "O 74 (In2GaZn) 3.54 4.37 4.41 4.15 4.62 0.38", "O 89 (InGa2) 3.58 4.90 5.05 4.65 5.29 0.58", "Ga 32 (5 O) 3.74 17.0 17.4 17.7 18.2 0.41", "O 149 (InGaZn) 3.86 4.71 4.99 4.57 5.18 0.47", "O 102 (InGaZn2) 3.94 2.86 -2.90 -2.77 -3.05 0.89"]}, "run_times": ["r²SCAN ground state, with core levels and field gradients, in VASP, 2 runs (171 to 172 atoms): 723 to 1,251 s each on 16 vCPUs (AMD EPYC).", "LAK ground state, with core levels and field gradients, in VASP (172 atoms): 705 s on 16 vCPUs (Intel Xeon).", "HSE06 ground state, with core levels and field gradients, in VASP (172 atoms): 2,488 s on 16 vCPUs (AMD EPYC)."]}